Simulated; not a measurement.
{"formula": "La6Ir3Ga", "space_group": "P2_1/m", "property": "electric field gradients and quadrupole couplings", "method": {"name": "r²SCAN", "program": "dft", "known_error": "These runs use's own PAW data, which differ from the ground state's."}, "notes": ["The gradients are for atoms at rest. Vzz is the tensor's principal value of largest size. A coupling is the size of eQVzz/h, for the isotope's tabulated quadrupole moment Q (Stone, IAEA, INDC(NDS)-0833, 2021). A site's number counts its element's sites in the structure's order.", "Spin–orbit coupling is left out, which can move the gradients at and beside Ir. In our tests it moved some heavy elements' by next to nothing, and Bi's in Bi₂Se₃ by over half."], "caution": "Some of these results are doubtful; see the notes after them.", "values": {"sites": {"La1": {"Vzz_1e21_V_per_m2": -4.48, "asymmetry": 0.25, "isotope": "139La", "quadrupole_coupling_size_MHz": 22.3, "highest_NQR_line_MHz": 4.75}, "La2": {"Vzz_1e21_V_per_m2": 4.12, "asymmetry": 0.3, "isotope": "139La", "quadrupole_coupling_size_MHz": 20.5, "highest_NQR_line_MHz": 4.36}, "La3": {"Vzz_1e21_V_per_m2": 8.86, "asymmetry": 0.65, "isotope": "139La", "quadrupole_coupling_size_MHz": 44.1, "highest_NQR_line_MHz": 9.04}, "La4": {"Vzz_1e21_V_per_m2": 13.3, "asymmetry": 0.08, "isotope": "139La", "quadrupole_coupling_size_MHz": 66.1, "highest_NQR_line_MHz": 14.2}, "La5": {"Vzz_1e21_V_per_m2": -4.72, "asymmetry": 0.14, "isotope": "139La", "quadrupole_coupling_size_MHz": 23.5, "highest_NQR_line_MHz": 5.03}, "La6": {"Vzz_1e21_V_per_m2": 9.59, "asymmetry": 0.12, "isotope": "139La", "quadrupole_coupling_size_MHz": 47.8, "highest_NQR_line_MHz": 10.2}, "Ir1": {"Vzz_1e21_V_per_m2": -11.7, "asymmetry": 0.06, "Vzz_axis": "at 73° to its shortest bond (to La)", "isotope": "191Ir", "quadrupole_coupling_size_MHz": 231, "highest_NQR_line_MHz": 115}, "Ir2": {"Vzz_1e21_V_per_m2": 9.74, "asymmetry": 0.96, "Vzz_axis": "along b", "isotope": "191Ir", "quadrupole_coupling_size_MHz": 192, "highest_NQR_line_MHz": 110}, "Ir3": {"Vzz_1e21_V_per_m2": -25.9, "asymmetry": 0.26, "Vzz_axis": "at 89° to its shortest bond (to La)", "isotope": "191Ir", "quadrupole_coupling_size_MHz": 511, "highest_NQR_line_MHz": 258}, "Ga": {"Vzz_1e21_V_per_m2": 5.3, "asymmetry": 0.95, "isotope": "69Ga", "quadrupole_coupling_size_MHz": 21.9, "highest_NQR_line_MHz": 12.5}}}, "structure": {"cell": {"a": 12.019, "b": 4.241, "c": 12.396, "beta": 108.4}, "sites": [["La", "2e", 0.0376, 0.25, 0.3946], ["La", "2e", 0.1039, 0.25, 0.9421], ["La", "2e", 0.3692, 0.25, 0.5359], ["La", "2e", 0.5773, 0.25, 0.9112], ["La", "2e", 0.7103, 0.25, 0.2397], ["La", "2e", 0.7805, 0.25, 0.7394], ["Ir", "2e", 0.0524, 0.25, 0.1649], ["Ir", "2e", 0.341, 0.25, 0.9168], ["Ir", "2e", 0.8104, 0.25, 0.503], ["Ga", "2e", 0.4518, 0.25, 0.3014]], "relaxed_in": "r²SCAN", "starting_structure": "a calculated one from the Alexandria database"}, "ground_state": {"method": "r²SCAN", "program": "dft", "energy_above_hull_meV_per_atom": 25, "magnetic_order": "none"}, "notes_on_the_results": {"notes": ["By Löwdin's projections in the DFT code, Ir1's d orbitals hold 8.17 electrons, and dxy + dx²−y² − (dxz + dyz)/2 − dz² is −0.04, with z along the axis of Vzz; Ir2's d orbitals hold 8.14 electrons, and dxy + dx²−y² − (dxz + dyz)/2 − dz² is +0.01, with z along the axis of Vzz; Ir3's d orbitals hold 8.12 electrons, and dxy + dx²−y² − (dxz + dyz)/2 − dz² is −0.01, with z along the axis of Vzz. These counts move charge from anions to cations, so they compare only between sites with like neighbours, and to about 0.03 electron. A positive imbalance makes Vzz more positive, but uneven p orbitals, which aren't counted, often outweigh it.", "The gradient at Ir1, Ir2 and Ir3 is less sure than the known error says.", "At La1, La2, La3, La4, La5, La6 and Ga, a coarser mesh of k-points may change the gradient by up to a quarter, or by 0.04 × 10²¹ V/m² where it is small.", "Where the asymmetry is near 1, Vzz's sign and axis say little."]}, "run_times": {"this_property": ["r²SCAN single point with electric field gradients (20 atoms, 360 k-points): 2.6 min on 16 vCPUs (Intel Xeon).", "r²SCAN single point with electric field gradients on a coarser k-mesh as a check (20 atoms, 144 k-points): 1.7 min on 4 vCPUs (Intel Xeon).", "r²SCAN single point (20 atoms, 144 k-points): 97 s on 16 vCPUs (Intel Xeon).", "Together these used 74 vCPU-minutes."]}}